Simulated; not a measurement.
{"formula": "CoInTeO6", "space_group": "P312", "property": "refractive index and optical absorption", "method": {"name": "r²SCAN+U by independent particles, moved to HSE06's gap, without excitons, local fields, phonons or spin–orbit coupling", "program": "dft"}, "notes": ["If p, d or f levels of Te form a band edge, spin–orbit coupling mixes them, which can brighten a weak or forbidden transition, though not one that parity forbids, and can shrink the spread between polarisations.", "The onsets share the error of HSE06's gap. In our tests on eight compounds of Cr, Fe, Co or Ni without moments, HSE06's gap was always wider than the measured one, by 0.5 to 2.3 eV, about as much as it lay above plain r²SCAN's.", "The remaining notes are on the crystal's structure and ground state.", "In a compound of low-spin Fe, Co or Ni without moments, the gap in r²SCAN+U can be too wide as well as too narrow."], "caution": "Some of these results are doubtful; see the notes after them.", "values": {"refractive_index_at_long_wavelengths": 2.09, "electronic_permittivity": 4.37, "refractive_index_at_589_nm": 2.15, "refractive_index_at_589_nm_by_polarisation": {"across c": 2.2, "along c": 2.05}, "birefringence_at_long_wavelengths": 0.125, "birefringence_at_589_nm": 0.142, "abbe_number": 24, "onset_of_direct_absorption_at_1_per_μm_eV": 4.08, "onset_above_band_gap_eV": 0.68, "onset_of_direct_absorption_at_10_per_μm_eV": 4.38, "direct_absorption_at_589_nm_per_μm": 0, "efficiency_of_an_ideal_solar_cell_0.5_μm_thick_by_direct_absorption_percent": 0.1}, "structure": {"cell": {"a": 4.982, "c": 4.623}, "sites": [["Co", "1a", 0, 0, 0], ["In", "1d", "1/3", "2/3", 0.5], ["Te", "1e", "2/3", "1/3", 0], ["O", "6l", 0.3301, 0.0239, 0.7729]], "relaxed_in": "r²SCAN+U (U = 2.3 eV on Co)", "starting_structure": "a guess, made by putting other elements into another crystal's structure, and relaxing or resizing it with learned potentials"}, "ground_state": {"method": "r²SCAN+U", "program": "dft", "energy_above_hull_meV_per_atom": 0, "magnetic_order": "none"}, "notes_on_the_results": {"notes": ["The shift to HSE06's gap, of 1.10 eV, is probably set by d or f levels. It would then be false for the other transitions, and this spectrum far from the real one.", "Every transition is moved up by 1.10 eV, which makes the least direct gap 3.83 eV, as in HSE06. The band gap in HSE06 is 3.40 eV, and without phonons nothing is absorbed between the two.", "The transition across r²SCAN+U's least direct gap, at Γ, is weak: its Kane energy 2|p|²/m is 0.68 eV, as a mean over polarisations (1.0 across c and 0.00 along c). That is summed over the 2 transitions within about 0.03 eV of the lowest. The first transition at that point whose mean Kane energy is 1 eV or more lies 0.42 eV higher.", "Some polarisation reaches 1 per μm at 3.95 eV, and at 4.24 eV all of them do, a spread of 0.29 eV. By axis, it is first reached at 3.95 eV across c and 4.24 eV along c.", "Up to 11 eV, the mean ε₂, smoothed, has peaks of 2.5 at 4.6 eV, 5.3 at 6.7 eV and 4.8 at 7.4 eV.", "If this gap lies between the filled and the empty d levels of Co, HSE06 may overstate it, since in pyrite it sets such levels over 1 eV farther apart than GW does (Zhang and Jiang, 2021, Front. Chem. 9, 747972). The onsets would then be too high, and the index too low."], "on_the_method": {"known_error": "In our test on pyrite, in which so large a shift was set by d levels, this method put the edge of absorption over 1 eV too high."}}, "run_times": {"this_property": ["HSE06 single point with band energies (9 atoms, 5×5×5 k-mesh, bands at 6 k-points): 21 s on 16 vCPUs (AMD EPYC).", "r²SCAN+U single point with independent-particle optics, 2 runs (9 atoms, 8×8×8 k-mesh): 27 s (1 k-point for the optics, 19 empty bands) and 4.3 min (29 empty bands) on 4 vCPUs (AMD EPYC).", "Together these used 25 vCPU-minutes."]}}